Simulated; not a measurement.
{"formula": "HgZr4S8", "space_group": "R-3m", "property": "refractive index and optical absorption", "method": {"name": "r²SCAN+rVV10 by independent particles, moved to HSE06's gap, without excitons, local fields, phonons or spin–orbit coupling", "program": "dft"}, "notes": ["Coordinates of k are in the reciprocal axes of the conventional cell."], "caution": "Some of these results are doubtful; see the notes after them.", "structure": {"cell": {"a": 7.339, "c": 23.946}, "sites": [["Hg", "3a", 0, 0, 0], ["Zr", "3b", 0, 0, 0.5], ["Zr", "9d", 0.5, 0, 0.5], ["S", "6c", 0, 0, 0.2272], ["S", "18h", 0.1664, 0.8336, 0.1061]], "relaxed_in": "r²SCAN+rVV10", "starting_structure": "a calculated one from the Alexandria database"}, "values": {"refractive_index_at_589_nm": null, "onset_of_direct_absorption_at_1_per_μm_eV": null}, "ground_state": {"method": "r²SCAN+rVV10", "program": "dft", "energy_above_hull_meV_per_atom": 71, "magnetic_order": "none"}, "notes_on_the_results": {"notes": ["The unshifted direct gap is under 0.15 eV. The dipoles grow as one over that gap, and a shift doesn't shrink them, so the absorption near the edge can be far too high. So none of the figures in these notes is given as a value.", "Optical spectrum by independent particles, in the DFT code with r²SCAN+rVV10, without excitons, local fields, phonons or spin–orbit coupling. Every transition is moved up by 0.23 eV, which makes the least direct gap 0.37 eV, as in HSE06. That is also its band gap.", "The transition across r²SCAN+rVV10's least direct gap, at the zone-boundary point k = (0, 0, 1.5), is weak: its Kane energy 2|p|²/m is 0.61 eV, as a mean over polarisations (0.26 across c and 1.3 along c). That is summed over the 3 transitions within about 0.03 eV of the lowest. The first one at that point whose mean Kane energy is 1 eV or more lies 1.92 eV higher.", "Averaged over polarisations, absorption reaches 1 per μm (10⁴ cm⁻¹) at 0.39 eV, which is 0.02 eV above the band gap of 0.37 eV, and 10 per μm at 2.29 eV. At 589 nm (2.10 eV) it is 5.7 per μm.", "Some polarisation reaches 1 per μm at 0.37 eV, and at 0.45 eV all of them do, a spread of 0.08 eV. By axis, it is first reached at 0.45 eV across c and 0.37 eV along c.", "Up to 7 eV, the mean ε₂, smoothed by 0.1 eV, has 5 peaks, of which the lowest in energy and the most prominent are 2.3 at 0.6 eV, 14 at 3.0 eV, 5.6 at 4.9 eV and 8.5 at 6.3 eV.", "With the ions held, the mean permittivity is 9.10 in the static limit, for a long-wave index of 3.02 and a birefringence of 0.199. At 589 nm the mean refractive index is 3.05 (3.35 across c and 2.38 along c), with a birefringence of 0.966. That photon's energy lies above the direct gap, so the index there is the real part of a complex one, and can change fast with the wavelength. The mean index rises by 0.4966 from 656 to 486 nm, for an Abbe number of 4.1, which doesn't count, since the crystal absorbs at or near those wavelengths.", "Sunlight (AM1.5G) offers 67.4 mA/cm² above the band gap of 0.37 eV, of which a film 500 nm thick on a mirror, with no reflection at its front, absorbs 65.0. With only the radiative loss of a perfect absorber with that gap, the film's efficiency would be 7.7%.", "The shift exceeds the gap that it corrects, so the strength of the absorption near the edge is uncertain. If p, d or f levels of Hg form a band edge, spin–orbit coupling mixes them, which can brighten a weak or forbidden transition, though not one that parity forbids, and can shrink the spread between polarisations.", "The remaining notes are on the crystal's structure and ground state.", "The crystal's strongest bonds, judged by their lengths, formed layers before its relaxation, and now form a three-dimensional network.", "In r²SCAN+rVV10, a gap as narrow as this crystal's is often half the real one, or less."], "on_the_method": {"known_error": "Our tests don't cover a spectrum that fails its checks."}}, "run_times": {"this_property": ["HSE06 single point with band energies, 3 runs (13 atoms, 50 k-points): from 28 s (bands at 3 k-points) to 49 s (bands at 2 k-points) on 16 vCPUs (Intel Xeon), summing to 1.9 min.", "r²SCAN+rVV10 single point with independent-particle optics (13 atoms, 108 k-points, 144 bands, k·p interpolation between the k-points): 2.2 min on 4 vCPUs (Intel Xeon).", "r²SCAN+rVV10 single point with independent-particle optics (13 atoms, 108 k-points, 1 k-point for the optics, 38 empty bands): 59 s on 4 vCPUs (Intel Xeon).", "Together these used 43 vCPU-minutes."]}}